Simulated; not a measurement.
{"formula": "MgAl2Te4", "space_group": "P-42m", "property": "band gap under pressure", "method": {"name": "r²SCAN+rVV10, from cells of slightly less and more volume with the shape and atoms relaxed, at 0 K", "program": "dft", "known_error": "In our tests of r²SCAN on nine mostly stiff crystals without moments, the gap's dE/d ln V was on average 1.0 eV from the measured one and its dE/dP 7 meV per GPa, though a soft crystal's error per GPa can be many times that."}, "notes": ["The slopes leave out spin–orbit coupling, which can change them.", "The remaining notes are on the crystal's structure and ground state.", "The gap in r²SCAN+rVV10 is typically 20 to 30% too narrow, by our tests.", "With spin–orbit coupling a gap in r²SCAN+rVV10 is usually too narrow, so it needn't be nearer the real one than the gap without."], "caution": "Some of these results are doubtful; see the notes after them.", "values": {"gap_slope_with_pressure_meV_per_GPa": null, "gap_slope_with_log_volume_eV": null, "least_direct_gap_slope_with_log_volume_eV": null, "hydrostatic_bulk_modulus_GPa": 34.7}, "structure": {"cell": {"a": 5.962, "c": 6.309}, "sites": [["Mg", "1a", 0, 0, 0], ["Al", "2f", 0.5, 0, 0.5], ["Te", "4n", 0.2708, 0.2708, 0.2485]], "relaxed_in": "r²SCAN+rVV10", "starting_structure": "a calculated one from the Alexandria database"}, "ground_state": {"method": "r²SCAN+rVV10", "program": "dft", "energy_above_hull_meV_per_atom": 17, "band_gap_eV": 2.01, "band_gap_with_spin_orbit_eV": 1.83, "magnetic_order": "none"}, "notes_on_the_results": {"notes": ["With 2% less and more volume (steps of 0.02 in ln V), and the shape and atoms relaxed, the pressure changes by +0.72 and −0.67 GPa, which is a bulk modulus of 34.7 GPa. Each 1% of volume changes a by 0.26% and c by 0.48%.", "The r²SCAN+rVV10 gap changes by −9 meV when squeezed and by −48 meV when stretched. Those make no single slope. The squeezed side alone gives a dE/d ln V of 0.47 eV and the stretched side −2.38, and neither counts as a result.", "The least direct gap changes by +1 meV when squeezed and by −40 meV when stretched. Those make no single slope. The squeezed side alone gives a dE/d ln V of −0.07 eV and the stretched side −1.99, and neither counts as a result.", "The remaining notes are on the crystal's structure and ground state.", "The crystal lies 17 meV per atom above another structure of this formula, one built by analogy with a form of ZnAl₂Te₄, in space group I-4."]}, "run_times": {"this_property": ["r²SCAN+rVV10 relaxation in a fixed cell, 5 runs (7 atoms, 192 k-points): from 5 s (1 step) to 12 s (3 steps) on 16 vCPUs (Intel Xeon), summing to 41 s.", "r²SCAN+rVV10 single point with band energies, 3 runs (7 atoms, bands at 53 k-points): from 13 s (36 k-points) to 17 s (48 k-points) on 4 vCPUs (Intel Xeon), summing to 47 s.", "Together these used 14 vCPU-minutes."]}}